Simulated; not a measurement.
{"formula": "Ca6InAl2", "space_group": "Immm", "property": "Bader charges", "method": {"name": "r²SCAN, with Bader's analysis of the density", "program": "our DFT code", "known_error": "In our tests on over 100 crystals, our DFT code's and VASP's mean charges of an element differed by 0.01 e in the median, and by about 0.3 e at most, in perchlorates, where our DFT code's match a calculation with all the electrons."}, "notes": ["Sites are numbered by element in the order of the structure's list, and are given only where an element's atoms differ by 0.05 e or more.", "A Bader charge is not an oxidation state: in a salt it's usually smaller, and in an alloy it also counts how the atoms share the space.", "Our own script averages the atoms' charges, and gives any maximum of the density on a bond between two like atoms of a non-metal or metalloid to those atoms.", "Electrons between the atoms, as in an electride, count as an atom's unless the density has a maximum there."], "caution": "The crystal's structure or ground state is in some doubt; see the notes after the results.", "values": {"mean_charges_e": {"Ca": 1.19, "In": -2.69, "Al": -2.23}, "charges_of_unlike_sites_e": {"Ca1": 1.19, "Ca2": 1.13, "Ca3": 1.25, "In1": -2.31, "In2": -3.07, "Al1": -2.16, "Al2": -2.29}, "mean_basin_volumes_Å3": {"Ca": 19.6, "In": 67.9, "Al": 52.7}}, "structure": {"cell": {"a": 10.152, "b": 10.374, "c": 11.042}, "sites": [["Ca", "8l", 0, 0.2914, 0.3292], ["Ca", "8m", 0.1965, 0, 0.2487], ["Ca", "8n", 0.1811, 0.2731, 0], ["In", "2a", 0, 0, 0], ["In", "2c", 0.5, 0.5, 0], ["Al", "4e", 0.3605, 0, 0], ["Al", "4j", 0.5, 0, 0.3819]], "relaxed_in": "r²SCAN", "starting_structure": "a calculated one from the Alexandria database"}, "ground_state": {"method": "r²SCAN", "program": "our DFT code", "energy_above_hull_meV_per_atom": 49, "magnetic_order": "ferromagnetic", "kind_of_order_is_decided_in_this_method": false}, "notes_on_the_results": {"notes": ["The remaining notes are on the crystal's structure and ground state.", "The magnetic order is undecided, since a rougher run with opposed spins, which are slight within the atomic spheres, ended near or below parallel spins and wasn't followed up. DFT often gives a metal weak moments that the real one lacks, so this one's may not be real."]}, "run_times": {"this_property": ["Our DFT code, r²SCAN single point with Bader charges, 2 runs (18 atoms, 192 k-points, spin-polarised): 75 s to 1.7 min each on 16 vCPUs (AMD EPYC)."]}}